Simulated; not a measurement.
{"material": "amorphous SiO₂/largely crystalline HfO₂ with an oxide layer of 75% Cs and 25% Pb", "family": "dipole layers between amorphous silica and largely crystalline hafnia", "design": {"dopant": "Cs", "codopant": "Pb", "share": 25}, "added_cations_1e14_per_cm2": {"Cs": 5.44, "Pb": 1.81}, "method": "Learned potentials made this structure. NEP89 quenched the two films, and PET-MAD relaxed them, and then, with every mass set to 25 u, melted the middle of the stack at 5000 K, held it at 3200 K for 4.5 ps, cooled it to 1400 K in 9 ps and then to 100 K, and relaxed it. r²SCAN at 500 eV (PAW, Γ point, dipole correction) then relaxed it for up to 12 steps, towards 0.12 eV/Å. Atoms tagged 0 stayed where the potentials put them, and those tagged 2 moved as one body. The undoped stacks' and crystalline oxides' values were calculated beforehand in the DFT code, with the same PAW files. A threshold shift is the vacuum step of a blank, which is the same stack with a layer of HfO₂, less this stack's.", "check_against_measurements": "This method missed its check: for six elements, differences between mean shifts were 0.32 V off, where 0.25 was allowed and predicting no change gives 0.44. That supports a large change's direction, and not its size. The other quantities are unchecked. No measured shift was compared for Cs. No measured shift was compared for Pb.", "limits": "There is no silicon channel, gate metal or fixed charge, and the layer was put at the interface by hand. The potentials have no explicit long-range electrostatics. PET-MAD's energies favour large dipoles more than r²SCAN's do, so it probably exaggerates differences between layers. The slab's free faces can set its gap. The melt's height is fixed by an assumed volume for each oxide, which the added thickness mostly repeats.", "note": "This is one small glass. Its step scatters from glass to glass by 0.6 to 1.2 V, depending on the layer, so only the mean of many is a prediction. A state's shares are as the DFT code divides it among the atoms, and another division would give other shares.", "zero_of_the_shifts": "The blank only adds HfO₂ to HfO₂, which should shift nothing, yet its vacuum step lies 0.26 ± 0.05 V from that of the stack with no layer, for an unknown cause. So the zero of these shifts is unsure by about that much, and those from the blank were mostly more negative than the measured ones.", "threshold_shift_of_all_cells_V": {"mean": -2.036, "standard_error": 0.105, "cells": 127, "mean_from_the_stack_with_no_layer": -1.767}, "r2SCAN": {"vacuum_step_hafnia_less_silica_eV": 1.532, "slab_gap_eV": 2.667, "highest_filled_state_shares": {"O": 0.87, "Si": 0.0, "Hf": 0.04, "Cs": 0.01, "Pb": 0.08}, "lowest_empty_state_shares": {"O": 0.72, "Si": 0.26, "Hf": 0.0, "Cs": 0.02, "Pb": 0.0}, "threshold_shift_V": -2.306, "largest_force_left_eV_per_angstrom": 0.262, "dopants": {"Cs": {"effective_coordination_number": 4.74, "oxygen_bond_angstrom": 3.062, "share_of_its_oxygens_on_Si": 0.48, "share_of_its_oxygens_on_Hf": 0.52}, "Pb": {"effective_coordination_number": 3.41, "oxygen_bond_angstrom": 2.301, "share_of_its_oxygens_on_Si": 0.12, "share_of_its_oxygens_on_Hf": 0.88}}, "Si_O_Si_bridges": 47, "oxygens_on_one_Si": 2, "O_O_bonds": 0}, "structure_from_the_learned_potentials": {"cell_angstrom": [10.5, 10.5, 30.0], "elements": "O O O O O O Si O O O O Si O Si O O O O O O Si Si O O O Si O O Si Si O O Si O O O Si Si O O O Si O Si O Si O O O O O Si Si Si O O Si Si O Si O Si O Si O O O Si O O O Si O O O Hf O O O Hf Hf Hf O O O Hf Hf O O O O O O O O O O O Hf O O Hf O Hf O Hf O O Hf Hf O O Hf O O Hf Hf Hf O O O O O Hf Hf Hf O O O O O O Hf O O O Hf Hf O O Hf Hf O O Cs O Cs O Pb Cs O Cs Pb O Cs Cs O", "tags": "1000110101101101010001000110101111010011010010111001100011011011001000101211222212112122121222211111122121122121211221122221211112122112111222121111111111111", "positions_angstrom": [[0.328, 5.906, 12.443], [0.661, 9.747, 8.036], [6.392, 0.08, 5.771], [7.056, 6.276, 7.661], [9.17, 1.269, 11.814], [6.566, 4.457, 9.526], [3.548, 4.322, 8.283], [2.997, 9.484, 11.977], [1.014, 5.761, 5.413], [2.572, 8.373, 9.621], [6.285, 7.82, 13.152], [2.032, 4.522, 5.712], [3.92, 7.012, 11.437], [6.54, 9.365, 9.834], [0.21, 8.219, 5.918], [8.64, 2.115, 9.342], [8.786, 9.761, 6.761], [3.644, 5.372, 9.485], [6.623, 9.384, 8.185], [3.448, 2.837, 8.93], [7.683, 5.137, 8.592], [3.675, 8.495, 10.836], [4.848, 4.446, 7.314], [6.923, 8.059, 5.836], [3.56, 4.6, 5.06], [10.3, 6.163, 9.379], [5.03, 4.52, 11.612], [0.083, 6.417, 7.825], [1.781, 9.735, 9.175], [8.781, 2.547, 7.786], [7.233, 8.091, 10.556], [2.565, 4.71, 11.838], [1.402, 9.91, 12.017], [1.003, 10.275, 10.488], [0.452, 0.403, 5.658], [0.468, 3.203, 12.0], [10.4, 6.648, 6.214], [6.131, 1.59, 6.339], [0.701, 4.954, 10.006], [8.84, 7.605, 12.536], [1.228, 3.154, 5.263], [0.957, 4.665, 11.591], [7.602, 1.926, 6.898], [0.953, 1.858, 6.224], [0.004, 7.456, 10.353], [5.069, 4.354, 5.707], [8.759, 5.77, 9.603], [4.98, 9.271, 10.308], [7.108, 2.856, 11.448], [2.431, 1.623, 6.834], [10.278, 2.245, 7.278], [10.346, 1.903, 12.818], [8.014, 1.628, 10.748], [3.51, 1.493, 8.026], [5.62, 2.829, 5.387], [5.017, 1.381, 7.492], [7.284, 7.338, 12.066], [6.594, 4.397, 11.146], [8.871, 6.285, 5.728], [3.793, 5.444, 11.086], [1.107, 0.765, 12.836], [7.275, 6.494, 6.069], [7.298, 5.651, 11.851], [10.31, 7.386, 11.975], [2.263, 4.556, 7.324], [8.531, 4.134, 7.654], [7.071, 0.317, 10.456], [10.399, 9.663, 6.591], [6.222, 5.468, 5.314], [3.064, 0.186, 8.835], [0.669, 8.603, 12.625], [7.186, 9.444, 6.65], [7.579, 3.914, 21.002], [4.057, 10.226, 24.927], [3.978, 6.619, 21.221], [7.527, 5.365, 19.486], [9.293, 2.579, 22.926], [7.553, 7.786, 24.882], [7.559, 10.228, 24.93], [5.804, 3.827, 24.51], [2.365, 7.987, 20.724], [7.556, 1.168, 23.405], [5.448, 9.185, 18.969], [9.363, 1.202, 19.285], [4.054, 2.533, 24.877], [4.072, 0.1, 19.426], [4.059, 6.413, 23.404], [9.306, 0.049, 23.116], [9.553, 4.095, 19.494], [4.053, 4.976, 24.935], [2.399, 6.671, 19.11], [2.299, 2.573, 22.925], [0.559, 4.972, 24.94], [9.301, 7.827, 22.924], [5.808, 0.05, 23.113], [2.44, 9.387, 19.197], [4.164, 3.836, 20.889], [5.987, 3.936, 19.112], [2.414, 2.624, 20.831], [7.533, 6.652, 21.266], [7.542, 1.398, 21.342], [5.808, 9.078, 24.502], [5.802, 2.576, 22.922], [3.986, 5.225, 19.436], [7.554, 4.977, 24.939], [9.17, 2.517, 20.793], [5.722, 6.462, 19.311], [0.549, 2.53, 24.88], [9.303, 3.827, 24.514], [5.747, 8.016, 20.66], [5.808, 5.297, 23.12], [4.076, 9.139, 21.074], [7.556, 6.416, 23.41], [3.885, 4.211, 17.668], [1.912, 4.246, 19.845], [2.31, 9.075, 24.503], [0.56, 6.41, 23.407], [9.268, 7.931, 20.851], [0.26, 9.953, 17.448], [2.315, 7.822, 22.918], [7.548, 2.534, 24.883], [4.063, 7.783, 24.875], [9.307, 5.3, 23.128], [0.65, 0.103, 19.171], [4.056, 1.164, 23.402], [0.541, 5.558, 19.174], [0.591, 6.649, 21.232], [4.14, 0.912, 17.479], [0.556, 1.738, 21.298], [0.564, 7.781, 24.874], [9.278, 6.774, 19.234], [2.307, 5.295, 23.117], [9.307, 9.079, 24.508], [6.344, 2.722, 16.138], [7.794, 5.294, 17.494], [0.557, 10.222, 24.933], [5.186, 2.635, 17.625], [5.942, 2.715, 20.823], [0.37, 5.214, 17.272], [2.304, 0.047, 23.114], [0.555, 1.162, 23.407], [2.305, 3.826, 24.51], [4.083, 1.337, 21.201], [5.808, 7.825, 22.918], [5.881, 5.525, 15.266], [7.648, 9.07, 20.424], [4.083, 1.726, 11.802], [2.237, 1.44, 19.241], [7.492, 10.33, 18.589], [7.44, 0.579, 14.678], [9.866, 2.195, 14.26], [1.779, 2.332, 16.235], [9.135, 3.683, 17.084], [5.9, 1.411, 19.245], [2.861, 8.476, 16.628], [9.435, 7.574, 16.258], [0.333, 9.184, 20.602]]}, "structure_after_r2SCAN": {"cell_angstrom": [10.5, 10.5, 30.0], "elements": "O O O O O O Si O O O O Si O Si O O O O O O Si Si O O O Si O O Si Si O O Si O O O Si Si O O O Si O Si O Si O O O O O Si Si Si O O Si Si O Si O Si O Si O O O Si O O O Si O O O Hf O O O Hf Hf Hf O O O Hf Hf O O O O O O O O O O O Hf O O Hf O Hf O Hf O O Hf Hf O O Hf O O Hf Hf Hf O O O O O Hf Hf Hf O O O O O O Hf O O O Hf Hf O O Hf Hf O O Cs O Cs O Pb Cs O Cs Pb O Cs Cs O", "tags": "1000110101101101010001000110101111010011010010111001100011011011001000101211222212112122121222211111122121122121211221122221211112122112111222121111111111111", "positions_angstrom": [[0.355, 5.961, 12.433], [0.661, 9.747, 8.036], [6.392, 0.08, 5.771], [7.056, 6.276, 7.661], [9.19, 1.2, 11.713], [6.562, 4.44, 9.5], [3.548, 4.322, 8.283], [2.983, 9.5, 11.972], [1.014, 5.761, 5.413], [2.546, 8.376, 9.631], [6.26, 7.796, 13.055], [2.032, 4.522, 5.712], [3.865, 6.984, 11.45], [6.521, 9.325, 9.83], [0.21, 8.219, 5.918], [8.619, 2.087, 9.317], [8.786, 9.761, 6.761], [3.64, 5.373, 9.484], [6.623, 9.384, 8.185], [3.448, 2.837, 8.93], [7.683, 5.137, 8.592], [3.652, 8.478, 10.848], [4.848, 4.446, 7.314], [6.923, 8.059, 5.836], [3.56, 4.6, 5.06], [10.301, 6.171, 9.38], [5.011, 4.463, 11.589], [0.083, 6.417, 7.825], [1.784, 9.751, 9.18], [8.781, 2.547, 7.786], [7.23, 8.024, 10.486], [2.546, 4.688, 11.857], [1.401, 9.974, 11.998], [0.994, 10.31, 10.471], [0.452, 0.403, 5.658], [0.356, 3.255, 11.978], [10.4, 6.648, 6.214], [6.131, 1.59, 6.339], [0.715, 4.983, 10.006], [8.815, 7.589, 12.48], [1.228, 3.154, 5.263], [0.946, 4.682, 11.595], [7.602, 1.926, 6.898], [0.953, 1.858, 6.224], [-0.014, 7.483, 10.325], [5.069, 4.354, 5.707], [8.765, 5.762, 9.596], [4.97, 9.204, 10.291], [7.12, 2.819, 11.409], [2.431, 1.623, 6.834], [10.278, 2.245, 7.278], [10.275, 1.917, 12.74], [7.992, 1.58, 10.715], [3.51, 1.493, 8.026], [5.62, 2.829, 5.387], [5.017, 1.381, 7.492], [7.267, 7.273, 11.996], [6.568, 4.342, 11.122], [8.871, 6.285, 5.728], [3.776, 5.403, 11.096], [1.072, 0.818, 12.828], [7.275, 6.494, 6.069], [7.296, 5.596, 11.808], [10.307, 7.425, 11.947], [2.263, 4.556, 7.324], [8.531, 4.134, 7.654], [7.067, 0.26, 10.446], [10.399, 9.663, 6.591], [6.222, 5.468, 5.314], [3.064, 0.186, 8.835], [0.624, 8.672, 12.59], [7.186, 9.444, 6.65], [7.105, 2.771, 20.562], [3.579, 9.069, 24.386], [3.483, 5.478, 20.668], [7.095, 4.182, 19.004], [8.815, 1.423, 22.385], [7.075, 6.629, 24.341], [7.081, 9.072, 24.389], [5.326, 2.67, 23.969], [1.859, 6.871, 20.182], [7.078, 0.012, 22.864], [4.937, 7.971, 18.398], [8.886, 0.083, 18.73], [3.576, 1.376, 24.336], [3.587, -1.059, 18.894], [3.581, 5.256, 22.863], [8.828, -1.108, 22.575], [9.066, 2.992, 19.036], [3.576, 3.82, 24.394], [1.9, 5.54, 18.574], [1.821, 1.416, 22.384], [0.081, 3.816, 24.398], [8.823, 6.67, 22.383], [5.33, -1.107, 22.572], [1.938, 8.248, 18.629], [3.736, 2.671, 20.266], [5.756, 2.643, 18.508], [1.956, 1.471, 20.309], [7.048, 5.5, 20.712], [7.081, 0.23, 20.784], [5.331, 7.922, 23.961], [5.324, 1.42, 22.381], [3.426, 4.124, 18.936], [7.076, 3.821, 24.398], [8.697, 1.367, 20.274], [5.234, 5.233, 18.777], [0.071, 1.374, 24.339], [8.825, 2.671, 23.973], [5.246, 6.828, 20.116], [5.33, 4.141, 22.579], [3.588, 7.994, 20.522], [7.078, 5.26, 22.869], [3.53, 3.105, 17.162], [1.436, 3.103, 19.323], [1.832, 7.918, 23.961], [0.082, 5.254, 22.866], [8.771, 6.81, 20.33], [-0.189, 8.976, 16.824], [1.837, 6.665, 22.377], [7.071, 1.378, 24.341], [3.585, 6.627, 24.334], [8.829, 4.144, 22.586], [0.168, -0.992, 18.615], [3.578, 0.007, 22.861], [0.045, 4.432, 18.702], [0.114, 5.522, 20.688], [3.663, -0.205, 16.93], [0.088, 0.57, 20.74], [0.086, 6.624, 24.333], [8.808, 5.66, 18.714], [1.83, 4.138, 22.576], [8.829, 7.923, 23.966], [5.836, 1.598, 15.514], [7.371, 4.242, 16.971], [0.079, 9.065, 24.392], [4.778, 1.48, 17.084], [5.505, 1.534, 20.28], [-0.095, 4.062, 16.8], [1.826, -1.11, 22.572], [0.077, 0.006, 22.866], [1.827, 2.67, 23.969], [3.603, 0.184, 20.66], [5.331, 6.669, 22.377], [5.245, 4.995, 15.487], [7.124, 7.924, 19.918], [4.675, 1.427, 12.97], [1.776, 0.299, 18.711], [6.976, 9.14, 18.081], [8.078, -0.493, 14.54], [9.66, 2.185, 14.131], [1.373, 1.492, 16.026], [8.671, 2.578, 16.573], [5.407, 0.178, 18.714], [2.34, 7.762, 15.908], [9.05, 6.375, 15.788], [-0.177, 8.05, 20.008]]}, "run_times": ["melt and quench of 2 cells with the learned potential PET-MAD, 64 runs (157 atoms): 2,016 to 4,639 s each on 4 vCPUs (AMD EPYC, Intel Xeon).", "r²SCAN relaxation, 127 runs (157 atoms): 111 to 1,214 s each on 16 vCPUs (AMD EPYC, Intel Xeon).", "HSE06 single point, 4 runs (157 atoms): 427 to 659 s each on 16 vCPUs (AMD EPYC)."]}